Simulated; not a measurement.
{"formula": "CaPdF6", "space_group": "R-3m", "property": "effective masses", "method": {"name": "r²SCAN without spin–orbit coupling or phonons, as the bare bands' conductivity masses, averaged over each edge's carriers at 300 K", "program": "The DFT code and BoltzTraP2 26.3.1"}, "notes": ["A carrier's mass is the harmonic mean over directions.", "The distance to the next band is the least at one k-point, among the states within 0.1 eV of the edge.", "Coordinates of k are in the reciprocal axes of the conventional cell.", "The remaining notes are on the crystal's structure and ground state.", "In our tests on compounds of Rh, Ir, Pd, Pt or Au with oxygen or a halogen, the gap in r²SCAN was typically 30 to 50% narrower than HSE06's, which may itself be too wide."], "caution": "Some of these results are doubtful; see the notes after them.", "structure": {"cell": {"a": 7.059, "c": 6.781}, "sites": [["Ca", "3a", 0, 0, 0], ["Pd", "3b", 0, 0, 0.5], ["F", "18h", 0.1202, 0.8798, 0.6795]], "relaxed_in": "r²SCAN", "starting_structure": "a calculated one from the Alexandria database"}, "values": {"electron_mass_mₑ": 1.8, "electron_masses_by_direction_mₑ": {"in the ab plane": 2.9, "along c": 1.0}, "electron_density_of_states_mass_mₑ": 8.8, "effective_density_of_conduction_states_at_300_K_per_cm3": 6.5e+20, "conduction_bottom_at": "zone-boundary point k = (0, 1, 0.5)", "distance_to_the_next_conduction_band_eV": 0.0, "hole_mass_mₑ": 5.0, "hole_masses_by_direction_mₑ": {"in the ab plane": 3.9, "along c": 11}, "hole_density_of_states_mass_mₑ": 12, "effective_density_of_valence_states_at_300_K_per_cm3": 1.1e+21, "valence_top_at": "zone-boundary point k = (0.5, 0.5, 0)", "distance_to_the_next_valence_band_eV": 0.08}, "ground_state": {"method": "r²SCAN", "program": "dft", "energy_above_hull_meV_per_atom": 48, "magnetic_order": "none"}, "notes_on_the_results": {"notes": ["Two bands meet at the conduction bottom, to within 5 meV.", "The gap of these bands, 2.38 eV, is well under HSE06's with spin–orbit coupling, 4.14, so their edges may be other states than the real ones, or have other shapes.", "The remaining notes are on the crystal's structure and ground state.", "The crystal lies 48 meV per atom above another structure of this formula, a measured one (COD 1537399) in space group R-3."], "on_the_method": {"known_error": "We have no test on bands as narrow as its holes', whose masses depend strongly on the functional, and whose real carriers often hop as small polarons."}}, "run_times": {"this_property": ["r²SCAN single point with band energies, 5 runs (8 atoms, 100 k-points): from 4 s (bands at 1 k-point) to 20 s (bands at 260 k-points) on 4 vCPUs (AMD EPYC), summing to 61 s.", "r²SCAN single point with band energies, 2 runs (8 atoms, 100 k-points, bands at 320 k-points): 8 s each on 16 vCPUs (AMD EPYC).", "BoltzTraP2, band interpolation and Boltzmann transport (8 atoms, 5 bands, 747 irreducible k-points): 50 s on 4 vCPUs (AMD EPYC).", "Together these used 12 vCPU-minutes."]}}